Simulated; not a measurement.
{"formula": "Pd2GaTe3", "space_group": "P-3m1", "property": "relaxed structure and formation energy", "method": {"name": "r²SCAN+rVV10", "program": "dft", "known_error": "On layered crystals in our tests, it missed measured formation enthalpies by 0.08 eV per atom and volumes by 1.9% on average. Its competing phases and elements may have used any of our builds. Put on one zero, their energies agreed within 0.13 meV per atom in nine of ten, but about one magnetic run in fifty ended in another state."}, "notes": ["A learned potential took the relaxation's first steps, and DFT finished it. No distortion of lower symmetry was looked for, except any that an order of spins or orbitals brings, so the crystal may be unstable against one.", "The values with spin–orbit coupling rest on a further run, with no atom moved. All the others leave it out.", "The hull is built from a list of measured and predicted phases of these elements, in the same method. Most of those were relaxed by a learned potential and then loosely by DFT, which in a few left the potential's cell as it was.", "In our tests the cohesive energies of 22 transition metals missed by 0.4 eV per atom on average, and a compound carries its elements' errors in proportion.", "The states at the Fermi level are averaged over about 0.1 eV.", "A label such as Pd1 counts that element's sites, in the structure's order.", "Our list of phases has no other structure of this formula, so none was compared."], "structure": {"cell": {"a": 7.942, "c": 5.177}, "sites": [["Pd", "1a", 0, 0, 0], ["Pd", "3e", 0.5, 0, 0], ["Ga", "2d", "1/3", "2/3", 0.2692], ["Te", "6i", 0.1713, 0.8287, 0.7364]], "relaxed_in": "r²SCAN+rVV10", "before_relaxation": {"source": "a calculated one from the Alexandria database", "space_group": "P-3m1", "cell": {"a": 8.067, "c": 5.197}, "sites": [["Pd", "1a", 0, 0, 0], ["Pd", "3e", 0.5, 0, 0], ["Ga", "2d", "1/3", "2/3", 0.2671], ["Te", "6i", 0.1706, 0.8294, 0.7393]]}}, "values": {"formation_energy_eV_per_atom": -0.337, "energy_above_hull_meV_per_atom": 92, "cohesive_energy_eV_per_atom": 3.58, "band_gap_eV": 0.0, "states_at_fermi_level_per_eV_per_atom": 0.31, "unenhanced_sommerfeld_coefficient_mJ_per_K2_per_mol_of_atoms": 0.73, "density_g_per_cm3": 7.81, "volume_Å3_per_atom": 23.57, "magnetic_order": "none", "formation_energy_with_spin_orbit_eV_per_atom": -0.33, "band_gap_with_spin_orbit_eV": 0.0, "states_at_fermi_level_with_spin_orbit_per_eV_per_atom": 0.32, "dimensions_of_bonding": 2, "is_polar": false, "nearest_neighbours_Å": {"Pd–Te": 2.64, "Pd–Ga": 2.68}, "neighbours": {"Pd1": "6 Te at 2.72 Å [PdTe₆ octahedron, angles 83 to 97°]", "Pd2": "4 Te at 2.64 Å and 2 Ga at 2.68 Å", "Ga": "3 Pd at 2.68 Å and 3 Te at 3.29 Å [3 more Te at 3.55 Å]", "Te": "3 Pd (2 at 2.64 and 1 at 2.72 Å) and 1 Ga at 3.29 Å"}, "shortest_distances_of_other_pairs_Å": {"Pd–Pd": 3.97}, "lowest_mixture_of_other_formulas": [{"formula": "PdTe2", "space_group": "P-3m1", "share_of_atoms": 0.643, "formation_energy_eV_per_atom": -0.349, "structure_is_from": "the Materials Project"}, {"formula": "PdGa", "space_group": "P2_13", "share_of_atoms": 0.238, "formation_energy_eV_per_atom": -0.67, "structure_is_from": "the Materials Project"}, {"formula": "Ga2Te3", "space_group": "Cc", "share_of_atoms": 0.119, "formation_energy_eV_per_atom": -0.382, "structure_is_from": "the Materials Project"}], "energy_above_that_mixture_meV_per_atom": 92}, "notes_on_the_results": {"notes": ["Through its 6 Te, Pd1 shares edges with 6 Pd, and corners with 6 Ga. Through its 4 Te, Pd2 shares edges with 2 Pd and 2 Ga, and corners with 4 Pd (Pd–Te–Pd 97°). Through its 3 Te, Ga shares edges with 3 Pd, and corners with 3 Pd.", "The strongest bonds, judged by their lengths, form layers, and the shortest contact between those is Ga–Te at 3.29 Å.", "The formation energy is relative to fcc Pd (ferromagnetic in r²SCAN+rVV10, unlike the real metal; the moments lower that metal by about 10 meV per Pd atom), α-Ga and trigonal Te.", "No lower state came from starting with parallel spins."]}, "run_times": {"relaxation_and_ground_state": ["The learned potential PET-MAD, first guess at the structure, which DFT may not use (12 atoms): 15 s on 4 vCPUs (AMD EPYC).", "r²SCAN+rVV10 single point, 2 runs (12 atoms): 10 s (144 k-points, light settings) and 13 s (36 k-points, spin-polarised) on 4 vCPUs (AMD EPYC).", "r²SCAN+rVV10 single point, 2 runs (12 atoms, 144 k-points, spin-polarised, light settings): 9 to 10 s each on 16 vCPUs (AMD EPYC).", "r²SCAN+rVV10 relaxation, 2 runs (12 atoms): 13 s (175 k-points, 7 steps) and 14 s (480 k-points, 4 steps) on 16 vCPUs (AMD EPYC).", "r²SCAN+rVV10 single point with band energies (12 atoms, 200 k-points, bands at 132 k-points): 15 s on 16 vCPUs (AMD EPYC).", "r²SCAN+rVV10 single point with density of states (12 atoms, 72 k-points, 576-point k-mesh for the density of states): 8 s on 16 vCPUs (AMD EPYC).", "r²SCAN+rVV10+SOC single point with density of states (12 atoms, 72 k-points, 576-point k-mesh for the density of states): 29 s on 16 vCPUs (AMD EPYC).", "Together these used 29 vCPU-minutes."]}}